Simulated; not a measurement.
{"formula": "Mo3B", "space_group": "Cmcm", "property": "phonon-limited electrical resistivity", "method": {"name": "Harmonic phonons and their coupling to the electrons by linear response in r²SCAN, without spin–orbit coupling, and then the Boltzmann equation, whose result our own script scales to the converged plasma energy", "program": "dft", "known_error": "In our tests it gave 0.35 to 1.6 times the measured resistivities of 37 compounds, and typically 0.85 times."}, "notes": ["The mesh of phonons stands for a supercell 12 Å wide. The electrons' smearing of 0.4 eV, with which the phonons were calculated, can hide a weak charge-density wave. For the sums over the Fermi surface, the phonons and their coupling were interpolated onto a much denser mesh.", "The resistivity that is given without an axis is the inverse of the conductivity's mean over directions, the mean free path is a mean too, and the plasma energy a root mean square.", "In our tests on 20 superconductors, λ in r²SCAN was typically 1.5 times the value inferred from experiment."], "caution": "Some of these results are doubtful; see the notes after them.", "values": {"resistivity_300K_microohm_cm": 48, "resistivity_by_axis_300K_microohm_cm": {"a": 59, "b": 52, "c": 37}, "resistivity_rise_300K_percent_per_K": 0.38, "resistivity_77K_microohm_cm": 6.4, "resistivity_of_8nm_wire_along_best_of_three_axes_300K_microohm_cm": 47, "current_weighted_mean_free_path_300K_nm": 2.6, "drude_lifetime_300K_fs": 5.3, "electronic_thermal_conductivity_by_wiedemann_franz_300K_W_per_m_K": 15, "plasma_energy_eV": 4.4, "plasma_energy_by_axis_eV": {"a": 3.9, "b": 4.2, "c": 5.0}, "root_mean_square_fermi_speed_1e6_m_per_s": 0.39, "states_of_both_spins_at_fermi_level_per_eV_per_atom": 0.63, "electron_phonon_coupling_lambda": 0.86, "transport_electron_phonon_coupling": 0.85, "phonon_energy_below_which_half_of_the_transport_coupling_lies_meV": 19, "phonon_energy_below_which_half_of_the_resistivity_at_77K_lies_meV": 17}, "structure": {"cell": {"a": 3.143, "b": 9.151, "c": 7.31}, "sites": [["Mo", "4c", 0, 0.058, 0.25], ["Mo", "8f", 0, 0.3548, 0.0566], ["B", "4c", 0, 0.7561, 0.25]], "relaxed_in": "r²SCAN", "starting_structure": "a calculated one from the Alexandria database"}, "ground_state": {"method": "r²SCAN", "program": "dft", "energy_above_hull_meV_per_atom": 79, "magnetic_order": "none"}, "notes_on_the_results": {"notes": ["In μΩ cm, the resistivity is 1207 times the transport coupling, λ_tr, over the square of the plasma energy in eV, times 0.93 for how fully 300 K excites the phonons, and times 0.96 for the rest: the current favours the states that scatter least, and the bands change within kT of the Fermi level. The rise with temperature and the value at 77 K are by Ziman's formula, which at 77 K lay 10 to 80% above the full Boltzmann equation in our tests.", "The mean free path is so short that a real crystal's resistivity would begin to saturate, below the value given. The wire is a square one along c, the best of three directions at right angles, whose walls scatter every electron diffusely. Wires in other directions may differ: in our two tests on cubic metals, they gave up to 7% more in NiAl, and about twice as much in ReO₃.", "The mean free path isn't scaled to the converged plasma energy, and its convergence with the mesh for the Fermi surface wasn't checked. With an eighth of the points on the mesh for the Fermi surface, the resistivity comes out within 1%, and the wire's differs by 1%. The full mesh's density of states is within 3% of the converged one. The phonons' own mesh wasn't refined. At q = (0, 0, 0.5), q = (0, 1, 0.5) and q = (0.5, 0.5, 0) in the reciprocal axes of the cell that is given, where a distortion would double the primitive cell, the phonons are merely interpolated, so an instability there could be missed."]}, "run_times": {"this_property": ["r²SCAN single point, 2 runs (8 atoms): 6 s (96 k-points) and 17 s (800 k-points) on 4 vCPUs (Intel Xeon).", "r²SCAN relaxation (8 atoms, 400 k-points, 5 steps): 5 s on 16 vCPUs (Intel Xeon).", "r²SCAN DFPT electron–phonon coupling with its ground state, Boltzmann resistivity and Eliashberg equations (8 atoms, 324 k-points, 12-point q-mesh, 6,144-point fine k- and q-mesh): 1.7 h on 60 vCPUs (Intel Xeon).", "Together these used 103 vCPU-hours."]}}